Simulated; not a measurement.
{"formula": "C8H12O4", "space_group": "P-1", "property": "spin–orbit splittings at the band edges", "method": {"name": "r²SCAN with spin–orbit coupling", "program": "dft", "known_error": "In our tests on 11 semiconductors with no atom heavier than tellurium, r²SCAN's split-off energies were typically 5% under the measured ones (in Carrier and Wei, arXiv:cond-mat/0403409), while its gaps are usually too narrow, and its spin splittings have had only one test against measurement (Sakano et al., arXiv:1205.3005)."}, "notes": ["The bands, and so the gap, were made self-consistent with spin–orbit coupling, with no atom moved.", "The crystal has an inversion, which with time reversal keeps every level twofold, so no band's spins are split.", "Coordinates of k are in the reciprocal axes of the conventional cell.", "The remaining notes are on the crystal's structure and ground state.", "In a crystal of molecules, the gap in r²SCAN+rVV10 was typically 35 to 45% narrower than by G₀W₀ in our tests."], "caution": "The crystal's structure or ground state is in some doubt; see the notes after the results.", "structure": {"cell": {"a": 5.651, "b": 5.908, "c": 6.175, "alpha": 92.59, "beta": 111.23, "gamma": 100.25}, "sites": [["C", "2i", 0.0915, 0.2331, 0.4637], ["C", "2i", 0.1654, 0.2293, 0.8833], ["C", "2i", 0.1913, 0.8759, 0.654], ["C", "2i", 0.2453, 0.1421, 0.6877], ["H", "2i", 0.041, 0.8312, 0.1538], ["H", "2i", 0.2088, 0.4182, 0.9104], ["H", "2i", 0.2701, 0.8109, 0.8227], ["H", "2i", 0.2766, 0.165, 0.0438], ["H", "2i", 0.2903, 0.8237, 0.5426], ["H", "2i", 0.4615, 0.6336, 0.322], ["O", "2i", 0.1973, 0.3938, 0.3921], ["O", "2i", 0.4855, 0.7766, 0.253]], "relaxed_in": "r²SCAN+rVV10", "starting_structure": "a measured one from the Crystallography Open Database"}, "values": {"r²SCAN_gap_without_the_coupling_eV": 3.66, "r²SCAN_gap_with_the_coupling_eV": 3.66, "valence_top_at": "near k = (0.17, 0.25, 0.38)", "conduction_bottom_at": "near k = (0.35, −0.02, 0.06)", "valence_spin_splitting_meV": 0, "valence_spin_splitting_coefficient_α_eV_Å": 0, "conduction_spin_splitting_meV": 0, "conduction_spin_splitting_coefficient_α_eV_Å": 0}, "ground_state": {"method": "r²SCAN+rVV10", "program": "dft", "energy_above_hull_meV_per_atom": 175, "magnetic_order": "none"}, "notes_on_the_results": {"notes": ["Without the coupling, neither edge is a threefold level that lies clear of the other bands, so no split-off energy is given.", "The remaining notes are on the crystal's structure and ground state.", "Its volume ends 8% smaller than in the measured structure from which it began. The calculation leaves out thermal and zero-point expansion.", "Another structure of this formula, in space group P2_1/c, made of separate C₄H₆O₂ molecules, lies 16 meV per atom below the crystal."]}, "run_times": {"this_property": ["r²SCAN single point (24 atoms, 60 k-points): 12 s on 4 vCPUs (Intel Xeon).", "r²SCAN single point (24 atoms, 240 k-points): 12 s on 16 vCPUs (Intel Xeon).", "r²SCAN single point with band energies, 3 runs (24 atoms, 60 k-points): from 8 s (bands at 91 k-points) to 11 s (bands at 180 k-points) on 16 vCPUs (Intel Xeon), summing to 27 s.", "r²SCAN+SOC single point with band energies (24 atoms, 60 k-points, with a search for the band edges over many further k-points): 17 s on 16 vCPUs (AMD EPYC).", "Together these used 16 vCPU-minutes."]}}